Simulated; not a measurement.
{"series": "The residual resistivity of TiSi2 (C54) with Mo on sites of Ti", "what_changes": "their number", "about": "These values are gathered from the members' own records, and the series may have further members that aren't given here. A pair of members is compared in the methods that have both. The methods disagree on it if two put it in opposite orders, each by more than any stated margin, and it's otherwise too close to tell if one is within that margin. Signs are counted likewise. A percentage is null where the mean size is within the margin. Agreement between methods doesn't show that they're right.", "quantities": [{"quantity": "the residual resistivity, in µΩ·cm", "methods_and_checks": ["The Kubo–Greenwood formula on plane-wave DFT in VASP, with our own extrapolation from an added scattering rate η to none, in three random supercells of about 200 sites, with their atoms at rest after relaxations by a learned potential and then PBEsol. The cells' scatter leaves a value unsure by several per cent or more, in all the methods alike, so close members' order is unsure. We didn't calculate whether a crystal would hold so much disorder. We compared about 680 of our results with about 3 defects for each 100 sites, in PBEsol, with the dilute limit by another method and program, which they needn't match exactly. In hosts with ample carriers, about 530 defects with no spin gave a median of 0.99 times that limit, with four fifths between 0.78 and 1.22 times, and all between 0.3 and 2.5. Another 70 weak scatterers, whose limit is under 5 µΩ·cm, gave 0.8 to 2.3 times, and 34 that were run with spin 0.2 to 1.9. In semimetals and other hosts with few carriers, 46 gave 0.1 to 3.3 times. That leaves out the cases that we call unresolved and ten whose guests lay in another place, and no larger amount was compared. The functionals share these errors, so their spread is no bound on them. This method narrowly passed its lab check on crystals. r²SCAN (or PBEsol, for three with moments) was off by a factor of 1.32 on average, where our limit for passing is 1.35, against the measured residual resistivities of 21 crystals with 2 to 26% of vacancies or solutes. It gave 0.6 to 1.3 times the measured value, but 3.5 times for one nitride whose perfect crystal is unstable. It put in the right order all ten pairs that differ only in amount, and whose measured values differ by over 20%. None had interstitials or exchanged atoms, and none was of NiAl, TiN, Ru, Mo, Rh or Ir."], "members": [{"member": "2.9 for each 100 of all its sites, which is 9% of its Ti sites", "note": "In r²SCAN, PBEsol and LDA a higher range of η moves the value by over 20%.", "r²SCAN": 20.9, "PBEsol": 20.8, "LDA": 20.7}, {"member": "6.2 for each 100 of all its sites, which is 19% of its Ti sites", "note": "In r²SCAN, PBEsol and LDA a higher range of η moves the value by over 20%.", "r²SCAN": 50.4, "PBEsol": 49.1, "LDA": 48.7}, {"member": "11.9 for each 100 of all its sites, which is 36% of its Ti sites", "r²SCAN": 112.0, "PBEsol": 106.0, "LDA": 105.0}], "agreement": {"margin": 2.0, "all methods": {"on_each_member's_sign": {"agree": 3, "disagree": 0}, "on_each_pair's_order": {"agree": 3, "disagree": 0}}, "PBEsol against r²SCAN": {"on_each_member's_sign": {"agree": 3, "disagree": 0}, "on_each_pair's_order": {"agree": 3, "disagree": 0}, "mean_difference": -2.47, "mean_absolute_difference_as_percent_of_the_mean_size": 4.0, "mean_absolute_difference_in_changes_between_members_as_percent_of_their_mean_size": 6.5}, "LDA against r²SCAN": {"on_each_member's_sign": {"agree": 3, "disagree": 0}, "on_each_pair's_order": {"agree": 3, "disagree": 0}, "mean_difference": -2.97, "mean_absolute_difference_as_percent_of_the_mean_size": 4.9, "mean_absolute_difference_in_changes_between_members_as_percent_of_their_mean_size": 7.5}}}]}